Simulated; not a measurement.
{"formula": "Y3IrSn2", "space_group": "Pnma", "property": "Bader charges", "method": {"name": "r²SCAN, with Bader's analysis of the density", "program": "our DFT code", "known_error": "In our tests on over 100 crystals, our DFT code's and VASP's mean charges of an element differed by 0.01 e in the median, and by about 0.3 e at most, in perchlorates, where our DFT code's match a calculation with all the electrons."}, "notes": ["Sites are numbered by element in the order of the structure's list, and are given only where an element's atoms differ by 0.05 e or more.", "A Bader charge is not an oxidation state: in a salt it's usually smaller, and in an alloy it also counts how the atoms share the space.", "Our own script averages the atoms' charges, and gives any maximum of the density on a bond between two like atoms of a non-metal or metalloid to those atoms.", "Electrons between the atoms, as in an electride, count as an atom's unless the density has a maximum there.", "The values leave out spin–orbit coupling."], "caution": "The crystal's structure or ground state is in some doubt; see the notes after the results.", "structure": {"cell": {"a": 12.303, "b": 4.379, "c": 11.67}, "sites": [["Y", "4c", 0.0545, 0.25, 0.1315], ["Y", "4c", 0.2408, 0.25, 0.7929], ["Y", "4c", 0.3812, 0.25, 0.0458], ["Ir", "4c", 0.126, 0.25, 0.3708], ["Sn", "4c", 0.0024, 0.25, 0.6921], ["Sn", "4c", 0.3121, 0.25, 0.4997]], "relaxed_in": "r²SCAN", "starting_structure": "a calculated one from the Alexandria database"}, "values": {"mean_charges_e": {"Y": 1.62, "Ir": -2.02, "Sn": -1.42}, "charges_of_unlike_sites_e": {"Sn1": -1.21, "Sn2": -1.62}, "mean_basin_volumes_Å3": {"Y": 17.7, "Ir": 29.4, "Sn": 37.3}}, "ground_state": {"method": "r²SCAN", "program": "our DFT code", "energy_above_hull_meV_per_atom": 2, "magnetic_order": "ferromagnetic", "kind_of_order_is_decided_in_this_method": false}, "notes_on_the_results": {"notes": ["The remaining notes are on the crystal's structure and ground state.", "DFT often gives a metal weak moments that the real one lacks, so this one's may not be real."]}, "run_times": {"this_property": ["Our DFT code, r²SCAN single point with Bader charges (24 atoms, 144 k-points, spin-polarised): 87 s on 16 vCPUs (AMD EPYC)."]}}